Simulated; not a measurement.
{"formula": "Hf3Ni2RhAl3", "space_group": "P-62m", "property": "electric field gradients and quadrupole couplings", "method": {"name": "r²SCAN", "program": "our DFT code", "known_error": "In our tests on 74 crystals, 83 quadrupole couplings of various elements lay typically 10% from the measured ones, and within 25% four times in five, though small ones can be far off."}, "notes": ["The gradients are for atoms at rest. Vzz is the tensor's principal value of largest size. A coupling is the size of eQVzz/h, for the isotope's tabulated quadrupole moment Q (Stone, IAEA, INDC(NDS)-0833, 2021).", "Spin–orbit coupling is left out, which can move the gradients at and beside Hf. In our tests it moved some heavy elements' by next to nothing, and Bi's in Bi₂Se₃ by over half.", "The gradient at Ni is less sure than the known error says. In our repeats of gradients over 0.3 × 10²¹ V/m² that passed our other checks, our DFT code's and VASP's sizes differed by over a quarter at 17 of 48 sites of Ni and 12 of 44 of Ir, against 4% of all others."], "caution": "Some of these results are doubtful; see the notes after them.", "values": {"sites": {"Hf": {"Vzz_1e21_V_per_m2": 7.84, "asymmetry": 0.84, "isotope": "177Hf", "quadrupole_coupling_size_MHz": 639, "highest_NQR_line_MHz": 127}, "Ni": {"Vzz_1e21_V_per_m2": 4.98, "asymmetry": 0.0, "isotope": "61Ni", "quadrupole_coupling_size_MHz": 19.5, "highest_NQR_line_MHz": 9.76}, "Rh": {"Vzz_1e21_V_per_m2": 6.14, "asymmetry": 0.0}, "Al": {"Vzz_1e21_V_per_m2": 0.32, "asymmetry": 0.37, "Vzz_axis": "along c", "isotope": "27Al", "quadrupole_coupling_size_MHz": 1.14, "highest_NQR_line_MHz": 0.333}}}, "structure": {"cell": {"a": 6.824, "c": 3.565}, "sites": [["Hf", "3f", 0.4136, 0, 0], ["Ni", "2d", "1/3", "2/3", 0.5], ["Rh", "1a", 0, 0, 0], ["Al", "3g", 0.742, 0, 0.5]], "relaxed_in": "r²SCAN", "starting_structure": "a calculated one from the Open Quantum Materials Database"}, "ground_state": {"method": "r²SCAN", "program": "our DFT code", "energy_above_hull_meV_per_atom": 27, "magnetic_order": "none"}, "notes_on_the_results": {"notes": ["By Löwdin's projections, Al's p orbital along the axis of Vzz holds 0.82 electrons, and the two across it 0.85 each on average. These counts move charge from anions to cations, so they compare only between sites with like neighbours, and to about 0.03 electron. In our tests an imbalance of under 0.2 electron followed the gradient poorly.", "At Hf, Ni and Rh, a coarser mesh of k-points may change the gradient by up to a quarter, or by 0.04 × 10²¹ V/m² where it is small.", "Where the asymmetry is near 1, Vzz's sign and axis say little."]}, "run_times": {"this_property": ["Our DFT code, r²SCAN single point with electric field gradients (9 atoms, 3,312 k-points): 32 s on 16 vCPUs (AMD EPYC).", "Our DFT code, r²SCAN single point with electric field gradients (9 atoms, 1,800 k-points): 63 s on 4 vCPUs (AMD EPYC).", "Our DFT code, r²SCAN single point (9 atoms, 896 k-points): 48 s on 4 vCPUs (AMD EPYC).", "Together these used 16 vCPU-minutes."]}}